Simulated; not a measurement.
{"molecule": "ZnEt(nBu)", "what": "How butyl(ethyl)zinc ionises, takes up an electron and breaks into ions, in the gas", "formula": "C6H14Zn", "ligands": {"Et": "ethyl", "nBu": "butyl"}, "about": "Each species is calculated as one molecule in vacuum, in its lowest form found. Molecules are chosen to fill series, and some have never been made.", "series": ["The ions of ZnEtX, in the gas", "Ions by the loss of Et from ZnEtX, in the gas", "Ions by the loss of X from ZnEtX, in the gas"], "method": {"program": "PySCF 2.15.1, with density fitting. Our own code converges most of its orbitals, by direct minimisation, moves the atoms, and does some of its sums in a faster order.", "structures": "Relaxed in ωB97X-D3(BJ) and def2-TZVP (def2-SVP on C and H past 12 atoms), with core potentials beyond Kr, and with diffuse s and p functions for an anion. Differences of its forces gave the harmonic vibrations. Hirshfeld's charges and spins rest on spherical, spin-restricted Hartree–Fock atoms in their ground configurations, with fractional fillings.", "search": "A neutral's shapes, conformers and spins were searched with the learned potential OrbMol-v2, and then with DFT. Each ion was relaxed in its likely spins, first in def2-SVP, from the neutral's structure, from forms that the potential proposed and, with up to 8 atoms, from stretched and bent ones. It's the lowest form that any start reached, even if its bonds changed. Other isomers weren't searched for, and may lie lower.", "energies": "Differences of single points on those structures, with all electrons and scalar relativity (X2C), in x2c-TZVPPall with diffuse s, p and d functions (on H, x2c-TZVPall with a diffuse s). Each electronic state is the lowest found in ωB97X-D3(BJ), and the other methods start from it. Open shells are unrestricted, and so is a singlet where that was found to lower it. The main method is ωB97M-V, whose VV10 term is added after convergence, and B2GP-PLYP is a double hybrid. Each species has the spin that is lowest in ωB97M-V, unless all three other functionals put another lower. PBE0, and r²SCAN more so, tend to spread a hole or an extra electron too widely, which makes such ions too stable. An anion counts only if it holds its electron, in ωB97M-V and at its own structure, since the energy of one that doesn't depends on the basis.", "shared_terms": "Every method's value includes the same spin–orbit shift, from two-component X2C with Boettger's screening, in a split-valence basis, with 30% exact and 70% non-collinear Slater exchange, whose spin part is scaled where a transition metal's spin would otherwise change. In tests that scaling itself lowered a state by up to 0.14 eV (2% of an ionisation energy), and which states had it isn't recorded. The shift can also miss much of a degenerate level's lowering, which matters most in small radicals of heavy metals. Adiabatic values and thresholds are for 0 K, with the same unscaled zero-point energies. Vertical ones have none. An affinity is positive where the anion lies below the neutral.", "neutrals_whose_search_was_refined_in_PBE0-D3(BJ)_in_dft": ["C2H5", "ZnEt", "nBu"]}, "checks_against_measurements": ["On 58 measured vertical ionisation energies of main-group molecules (all closed-shell, and mostly halides, hydrides and organics), ωB97M-V is off by a mean of 0.14 eV (1.3%), which passes the limit of 3% that was set beforehand, as do its trends. Its mean signed error is -0.7%, and its largest is 0.64 eV. Its differences between related molecules are 8% off, and 123 of the 123 that are clearly not zero have the right sign. The other methods' mean errors are PBE0-D3(BJ) 2.6% on 58, r²SCAN-D4 3.9% on 58, B2GP-PLYP-D3(BJ) 1.5% on 58, CCSD(T) 0.8% on 57.", "On 34 measured adiabatic ionisation energies of main-group molecules (mostly small hydrides, halides and alkyls, and none of Ga, In, Sn or Zn), ωB97M-V is off by a mean of 0.16 eV (1.6%), which passes the limit of 3% that was set beforehand, as do its trends. It had no case like this one, so this counts as unchecked.", "On 16 measured thresholds of dissociative ionisation (of halomethanes, three hydrides and three carbonyls), ωB97M-V is off by a mean of 0.25 eV (2.1%), which passes the limit of 3% that was set beforehand, as do its trends. It had no case like this one, so this counts as unchecked.", "Vertical affinities and the other thresholds have no check of their own."], "check_of_the_search": "120 of these molecules, of up to 25 atoms, were drawn at random and calculated again from other starts, with twice the search. Of 63 main-group ones, 59 kept their ionisation energies and adiabatic affinity within 0.05 eV (about 0.5% of an ionisation energy), and in 1 a value changed by over 0.2 eV or only one search found the ion. Of 57 with a transition metal, 54 kept their ionisation energies and adiabatic affinity within 0.05 eV (about 0.5% of an ionisation energy), and in none a value changed by over 0.2 eV or only one search found the ion.", "check_in_a_second_code": "Psi4 1.11 repeated ωB97M-V's single points for 56 small molecules drawn at random, from its own first guess and with no search for the electronic state. Of 99 adiabatic ionisation energies and affinities, 88 agree within 0.02 eV (about 0.2% of an ionisation energy, or 1% of an affinity), and 9 differ by over 0.1 eV. In 8 of those Psi4's total energies are the higher, as they would be if it stopped in a higher state. The median difference is 0.3 meV. ", "ionisation": {"vertical_ionisation_energy": {"eV": {"ωB97M-V": 8.6, "PBE0-D3(BJ)": 8.31, "r²SCAN-D4": 8.18, "B2GP-PLYP-D3(BJ)": 8.49}, "agreement": "They agree on its sign, and span 0.42 eV (5% of ωB97M-V's).", "of_which_eV": {"spin–orbit": 0.0}}, "adiabatic_ionisation_energy": {"eV": {"ωB97M-V": 8.08, "PBE0-D3(BJ)": 7.8, "r²SCAN-D4": 7.68, "B2GP-PLYP-D3(BJ)": 7.99}, "agreement": "They agree on its sign, and span 0.40 eV (5% of ωB97M-V's).", "of_which_eV": {"zero-point": -0.06, "spin–orbit": 0.0}}, "the_ion's_relaxation_from_the_neutral's_structure_in_ωB97M-V_eV": -0.47, "the_orbital_that_is_emptied_in_ωB97M-V": {"percent_on": {"C 2p": 80, "H 1s": 11, "C 2s": 5, "beyond the free atoms' filled and partly filled shells": 4}, "rms_radius_Å": 2.3, "without_that_electron_it_is_a": "doublet"}}, "attachment": {"notes": ["At the neutral's structure, ZnEt(nBu)⁻ isn't bound in these calculations, so no vertical affinity is given.", "The lowest form found of ZnEt(nBu)⁻ doesn't hold its electron in ωB97M-V."]}, "breaking": {"a_threshold_is": "The least energy that an electron has to bring, for two parts at rest in their lowest forms. An ion can appear later than that, since no barrier or rate of breaking is calculated, and attachment happens only at the molecule's resonances, which aren't calculated either. A negative threshold means that the step gives out energy. To break a bond into neutrals or an ion pair, an electron usually has to excite the molecule first, which can take several eV more than the energy given. Only the breaks that are listed were calculated, and another, such as one within a ligand or the loss of H2 or HX, may need less.", "breaks": [{"parts": [{"species": "Zn(nBu)", "name": "butylzinc", "spins": {"Zn(nBu)": "doublet", "Zn(nBu)⁺": "singlet", "Zn(nBu)⁻": "singlet"}, "in_ωB97M-V_eV": {"adiabatic ionisation energy": 6.75, "adiabatic electron affinity": 0.8}}, {"species": "C2H5", "name": "ethyl radical", "spins": {"C2H5": "doublet", "C2H5⁺": "singlet", "C2H5⁻": "singlet"}, "in_ωB97M-V_eV": {"adiabatic ionisation energy": 7.99, "adiabatic electron affinity": -0.24}}], "thresholds": [{"bond dissociation energy at 0 K": "ZnEt(nBu) → Zn(nBu) + C2H5", "eV": {"ωB97M-V": 2.86, "PBE0-D3(BJ)": 2.71, "r²SCAN-D4": 2.6, "B2GP-PLYP-D3(BJ)": 2.78}, "agreement": "They agree on its sign, and span 0.26 eV (9% of ωB97M-V's).", "of_which_eV": {"zero-point": -0.16, "spin–orbit": 0.0}}, {"dissociative ionisation": "e⁻ + ZnEt(nBu) → Zn(nBu)⁺ + C2H5 + 2 e⁻", "eV": {"ωB97M-V": 9.6, "PBE0-D3(BJ)": 9.44, "r²SCAN-D4": 9.41, "B2GP-PLYP-D3(BJ)": 9.52}, "agreement": "They agree on its sign, and span 0.19 eV (2% of ωB97M-V's).", "of_which_eV": {"zero-point": -0.14, "spin–orbit": 0.0}, "dissociation_energy_of_ZnEt(nBu)⁺_into_these_in_ωB97M-V_eV": 1.53}, {"dissociative ionisation": "e⁻ + ZnEt(nBu) → Zn(nBu) + C2H5⁺ + 2 e⁻", "eV": {"ωB97M-V": 10.85, "PBE0-D3(BJ)": 10.87, "r²SCAN-D4": 10.89, "B2GP-PLYP-D3(BJ)": 10.87}, "agreement": "They agree on its sign, and span 0.04 eV (0% of ωB97M-V's).", "of_which_eV": {"zero-point": -0.12, "spin–orbit": 0.0}, "dissociation_energy_of_ZnEt(nBu)⁺_into_these_in_ωB97M-V_eV": 2.77}, {"dissociative attachment": "e⁻ + ZnEt(nBu) → Zn(nBu)⁻ + C2H5", "eV": {"ωB97M-V": 2.06, "PBE0-D3(BJ)": 1.99, "r²SCAN-D4": 1.9, "B2GP-PLYP-D3(BJ)": 2.04}, "agreement": "They agree on its sign, and span 0.16 eV (8% of ωB97M-V's).", "of_which_eV": {"zero-point": -0.21, "spin–orbit": 0.0}}, {"dissociative attachment": "e⁻ + ZnEt(nBu) → Zn(nBu) + C2H5⁻", "eV": {"ωB97M-V": 3.1, "PBE0-D3(BJ)": 3.09, "r²SCAN-D4": 3.04, "B2GP-PLYP-D3(BJ)": 3.12}, "agreement": "They agree on its sign, and span 0.08 eV (3% of ωB97M-V's).", "of_which_eV": {"zero-point": -0.19, "spin–orbit": 0.0}}, {"ion pair": "e⁻ + ZnEt(nBu) → Zn(nBu)⁺ + C2H5⁻ + e⁻", "eV": {"ωB97M-V": 9.85, "PBE0-D3(BJ)": 9.83, "r²SCAN-D4": 9.84, "B2GP-PLYP-D3(BJ)": 9.86}, "agreement": "They agree on its sign, and span 0.03 eV (0% of ωB97M-V's).", "of_which_eV": {"zero-point": -0.18, "spin–orbit": 0.0}}]}, {"parts": [{"species": "ZnEt", "name": "ethylzinc", "spins": {"ZnEt": "doublet", "ZnEt⁺": "singlet", "ZnEt⁻": "singlet"}, "in_ωB97M-V_eV": {"adiabatic ionisation energy": 6.98, "adiabatic electron affinity": 0.78}}, {"species": "nBu", "name": "butyl radical", "spins": {"nBu": "doublet", "nBu⁺": "singlet", "nBu⁻": "singlet"}, "in_ωB97M-V_eV": {"adiabatic ionisation energy, to nBu⁺ (rearranged)": 6.95, "adiabatic electron affinity": -0.03}, "notes": ["nBu⁺ has 1 stretched or broken C–H bond (2.02 Å) and 1 new C–H contact at a bonding distance (1.11 Å)."]}], "thresholds": [{"bond dissociation energy at 0 K": "ZnEt(nBu) → ZnEt + nBu", "eV": {"ωB97M-V": 2.88, "PBE0-D3(BJ)": 2.73, "r²SCAN-D4": 2.63, "B2GP-PLYP-D3(BJ)": 2.81}, "agreement": "They agree on its sign, and span 0.25 eV (9% of ωB97M-V's).", "of_which_eV": {"zero-point": -0.16, "spin–orbit": 0.0}}, {"dissociative ionisation": "e⁻ + ZnEt(nBu) → ZnEt⁺ + nBu + 2 e⁻", "eV": {"ωB97M-V": 9.86, "PBE0-D3(BJ)": 9.71, "r²SCAN-D4": 9.72, "B2GP-PLYP-D3(BJ)": 9.75}, "agreement": "They agree on its sign, and span 0.15 eV (2% of ωB97M-V's).", "of_which_eV": {"zero-point": -0.13, "spin–orbit": 0.0}, "dissociation_energy_of_ZnEt(nBu)⁺_into_these_in_ωB97M-V_eV": 1.78}, {"dissociative ionisation": "e⁻ + ZnEt(nBu) → ZnEt + nBu⁺ (rearranged) + 2 e⁻", "eV": {"ωB97M-V": 9.83, "PBE0-D3(BJ)": 9.76, "r²SCAN-D4": 9.73, "B2GP-PLYP-D3(BJ)": 9.86}, "agreement": "They agree on its sign, and span 0.13 eV (1% of ωB97M-V's).", "of_which_eV": {"zero-point": -0.15, "spin–orbit": 0.0}, "dissociation_energy_of_ZnEt(nBu)⁺_into_these_in_ωB97M-V_eV": 1.75}, {"dissociative attachment": "e⁻ + ZnEt(nBu) → ZnEt⁻ + nBu", "eV": {"ωB97M-V": 2.1, "PBE0-D3(BJ)": 2.02, "r²SCAN-D4": 1.95, "B2GP-PLYP-D3(BJ)": 2.09}, "agreement": "They agree on its sign, and span 0.15 eV (7% of ωB97M-V's).", "of_which_eV": {"zero-point": -0.21, "spin–orbit": 0.0}}, {"dissociative attachment": "e⁻ + ZnEt(nBu) → ZnEt + nBu⁻", "eV": {"ωB97M-V": 2.91, "PBE0-D3(BJ)": 2.89, "r²SCAN-D4": 2.82, "B2GP-PLYP-D3(BJ)": 2.92}, "agreement": "They agree on its sign, and span 0.10 eV (3% of ωB97M-V's).", "of_which_eV": {"zero-point": -0.19, "spin–orbit": 0.0}}, {"ion pair": "e⁻ + ZnEt(nBu) → ZnEt⁻ + nBu⁺ (rearranged) + e⁻", "eV": {"ωB97M-V": 9.05, "PBE0-D3(BJ)": 9.06, "r²SCAN-D4": 9.05, "B2GP-PLYP-D3(BJ)": 9.14}, "agreement": "They agree on its sign, and span 0.09 eV (1% of ωB97M-V's).", "of_which_eV": {"zero-point": -0.21, "spin–orbit": 0.0}}]}], "notes": ["In ωB97M-V the lowest dissociative ionisation here is e⁻ + ZnEt(nBu) → Zn(nBu)⁺ + C2H5 + 2 e⁻, at 9.60 eV. It's the lowest in the other methods too.", "In ωB97M-V the lowest dissociative attachment here is e⁻ + ZnEt(nBu) → Zn(nBu)⁻ + C2H5, at 2.06 eV. It's the lowest in the other methods too."]}, "structures": [{"species": "ZnEt(nBu)", "spin": "singlet", "starts_relaxed": {"by the learned potential": 32, "by DFT": 3}, "in_ωB97X-D3(BJ)": {"parts": [{"part": "Zn", "count": 1, "Hirshfeld_charge_e": 0.47}, {"part": "Et", "count": 1, "distances_Å": {"Zn–C": 1.955}, "Hirshfeld_charge_e": -0.24}, {"part": "nBu", "count": 1, "distances_Å": {"Zn–C": 1.957}, "Hirshfeld_charge_e": -0.23}], "angles_degrees": {"C–Zn–C": [178]}, "zero_point_energy_eV": 5.086, "atoms_Å": "Zn 0.000 0.000 0.000; C -0.498 -2.348 1.691; C -1.032 -0.942 1.367; H -0.500 -3.003 0.804; H -1.099 -2.856 2.466; H 0.541 -2.318 2.062; H -1.052 -0.328 2.286; H -2.085 -1.008 1.037; C 4.074 -1.644 -1.623; C 2.637 -1.137 -1.523; C 2.529 0.386 -1.404; C 1.078 0.891 -1.368; H 4.662 -1.344 -0.740; H 4.114 -2.743 -1.696; H 4.578 -1.231 -2.512; H 2.061 -1.471 -2.406; H 2.144 -1.608 -0.649; H 3.065 0.706 -0.492; H 3.081 0.842 -2.248; H 0.602 0.720 -2.352; H 1.056 1.985 -1.216"}}, {"species": "ZnEt(nBu)⁺", "spin": "doublet", "⟨S²⟩_in_ωB97M-V": 0.77, "starts_relaxed": {"by the learned potential": 30, "by DFT": 3}, "in_ωB97X-D3(BJ)": {"parts": [{"part": "Zn", "count": 1, "Hirshfeld_charge_e": 0.55, "Hirshfeld_spin": 0.06}, {"part": "Et", "count": 1, "distances_Å": {"Zn–C": 2.008}, "Hirshfeld_charge_e": 0.1, "Hirshfeld_spin": 0.34}, {"part": "nBu", "count": 1, "distances_Å": {"Zn–C": 2.112}, "Hirshfeld_charge_e": 0.35, "Hirshfeld_spin": 0.6}], "angles_degrees": {"C–Zn–C": [167]}, "zero_point_energy_eV": 5.027, "atoms_Å": "Zn 0.000 0.000 0.000; C -0.208 -1.477 2.489; C -1.033 -0.532 1.638; H 0.046 -2.411 1.966; H -0.805 -1.760 3.376; H 0.718 -1.015 2.863; H -1.264 0.433 2.116; H -1.951 -0.974 1.221; C 2.610 -0.946 -0.118; C 3.018 -0.149 -1.358; C 2.143 1.083 -1.612; C 0.683 0.815 -1.824; H 1.699 -1.558 -0.288; H 3.378 -1.681 0.165; H 2.466 -0.296 0.766; H 4.059 0.188 -1.244; H 3.003 -0.807 -2.242; H 2.292 1.845 -0.827; H 2.478 1.583 -2.548; H 0.411 -0.023 -2.486; H 0.014 1.683 -1.916"}}], "run_times": ["search over shapes, conformers and spins, with the learned potential OrbMol-v2, 2 runs (14 to 21 atoms): 22 to 39 s each on 4 vCPUs (AMD EPYC).", "ωB97X-D3(BJ) relaxations of a neutral species, with its vibrations, and its single points in four functionals and with spin–orbit coupling, and its ions at that structure, its Hartree–Fock orbitals and its dipole in small fields, in PySCF (21 atoms): 951 s on 8 vCPUs (AMD EPYC).", "search over the ions' shapes, conformers and spins, with the learned potential OrbMol-v2, 5 runs (7 to 21 atoms): 18 to 180 s each on 4 vCPUs (AMD EPYC).", "ωB97X-D3(BJ) relaxations of a cation, with its vibrations, and its single points in four functionals and with spin–orbit coupling, in PySCF (21 atoms): 1,456 s on 8 vCPUs (AMD EPYC).", "ωB97X-D3(BJ) relaxations of an anion, in PySCF (21 atoms): 1,645 s on 8 vCPUs (AMD EPYC).", "ωB97X-D3(BJ) relaxations of a neutral species, with its vibrations, and its single points in four functionals and with spin–orbit coupling, and its ions at that structure, its Hartree–Fock orbitals and its dipole in small fields, in PySCF, 4 runs (7 to 14 atoms): 108 to 809 s each on 4 vCPUs (AMD EPYC).", "ωB97X-D3(BJ) relaxations of a cation, with its vibrations, and its single points in four functionals and with spin–orbit coupling, in PySCF, 4 runs (7 to 14 atoms): 83 to 556 s each on 4 vCPUs (AMD EPYC).", "ωB97X-D3(BJ) relaxations of an anion, with its vibrations, and its single points in four functionals and with spin–orbit coupling, in PySCF, 4 runs (7 to 14 atoms): 101 to 606 s each on 4 vCPUs (AMD EPYC, Intel Xeon)."]}